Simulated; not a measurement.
{"series": "Loss of NMe2 from Si(NMe2)ₙ(OiPr)₄₋ₙ as a radical, in the gas", "what_changes": "the number of NMe2 ligands, n", "about": "These values are gathered from the members' own records, and the series may have further members that aren't given here. A pair of members is compared in the methods that have both. The methods disagree on it if two put it in opposite orders, each by more than any stated margin, and it's otherwise too close to tell if one is within that margin. Signs are counted likewise. A percentage is null where the mean size is within the margin. Agreement between methods doesn't show that they're right.", "quantities": [{"quantity": "the reaction's enthalpy at 298 K, in kJ/mol", "methods_and_checks": ["Single points, in Gaussian bases, on PBE0-D3(BJ) structures, with shared vibrational and spin–orbit terms. CCSD(T) is in a triple-zeta basis, with MP2's correction to quadruple zeta. A member may never have been made. The check that follows covers only the members that are marked as within it. On 36 measured main-group bond enthalpies (nearly all to H, halogens or alkyls, and none of them to Ga or In), ωB97M-V is off by a mean of 10 kJ/mol (3.1%), and passes the marks that were set beforehand."], "members": [{"member": "Si(NMe2)(OiPr)3", "ωB97M-V": 440.9, "PBE0-D3(BJ)": 409.7, "r²SCAN-D4": 394.2, "ωB97M(2)": 437.7, "CCSD(T)": 437.2}, {"member": "Si(NMe2)2(OiPr)2", "ωB97M-V": 438.7, "PBE0-D3(BJ)": 407.6, "r²SCAN-D4": 389.9, "ωB97M(2)": 435.9, "CCSD(T)": 433.9}, {"member": "Si(NMe2)3(OiPr)", "ωB97M-V": 429.1, "PBE0-D3(BJ)": 396.7, "r²SCAN-D4": 379.6, "ωB97M(2)": 426.0, "CCSD(T)": 423.4}, {"member": "Si(NMe2)4", "ωB97M-V": 422.7, "PBE0-D3(BJ)": 390.5, "r²SCAN-D4": 373.0, "ωB97M(2)": 420.9, "CCSD(T)": 417.8}], "agreement": {"margin": 4.0, "all methods": {"on_each_member's_sign": {"agree": 4, "disagree": 0}, "on_each_pair's_order": {"agree": 5, "disagree": 0, "too_close_to_tell": 1}}, "PBE0-D3(BJ) against ωB97M-V": {"on_each_member's_sign": {"agree": 4, "disagree": 0}, "on_each_pair's_order": {"agree": 5, "disagree": 0, "too_close_to_tell": 1}, "mean_difference": -31.7, "mean_absolute_difference_as_percent_of_the_mean_size": 7.3, "mean_absolute_difference_in_changes_between_members_as_percent_of_their_mean_size": 7.6}, "r²SCAN-D4 against ωB97M-V": {"on_each_member's_sign": {"agree": 4, "disagree": 0}, "on_each_pair's_order": {"agree": 5, "disagree": 0, "too_close_to_tell": 1}, "mean_difference": -48.7, "mean_absolute_difference_as_percent_of_the_mean_size": 11.2, "mean_absolute_difference_in_changes_between_members_as_percent_of_their_mean_size": 15.1}, "ωB97M(2) against ωB97M-V": {"on_each_member's_sign": {"agree": 4, "disagree": 0}, "on_each_pair's_order": {"agree": 5, "disagree": 0, "too_close_to_tell": 1}, "mean_difference": -2.73, "mean_absolute_difference_as_percent_of_the_mean_size": 0.6, "mean_absolute_difference_in_changes_between_members_as_percent_of_their_mean_size": 7.0}, "CCSD(T) against ωB97M-V": {"on_each_member's_sign": {"agree": 4, "disagree": 0}, "on_each_pair's_order": {"agree": 5, "disagree": 0, "too_close_to_tell": 1}, "mean_difference": -4.78, "mean_absolute_difference_as_percent_of_the_mean_size": 1.1, "mean_absolute_difference_in_changes_between_members_as_percent_of_their_mean_size": 9.5}}}, {"quantity": "the length of the bond that breaks, in Å", "methods_and_checks": ["Relaxed in PBE0-D3(BJ), in the DFT code. On 33 measured gas-phase bond lengths, PBE0-D3(BJ) is off by a mean of 0.009 Å (0.5%), and passes the marks that were set beforehand."], "members": [{"member": "Si(NMe2)(OiPr)3", "PBE0-D3(BJ)": 1.703}, {"member": "Si(NMe2)2(OiPr)2", "PBE0-D3(BJ)": 1.702}, {"member": "Si(NMe2)3(OiPr)", "PBE0-D3(BJ)": 1.718}, {"member": "Si(NMe2)4", "PBE0-D3(BJ)": 1.72}]}]}